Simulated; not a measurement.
{"formula": "Pb3GeO5", "space_group": "P2_1", "property": "Pockels effect", "method": {"name": "r²SCAN perturbation theory for χ⁽²⁾, the Raman tensors, the Born charges and the vibrations at Γ, in a clamped cell at 0 K and at low optical frequency", "program": "The DFT code, with our own scripts for combining those by Veithen, Gonze and Ghosez's formula", "known_error": "In our tests on ten bulk crystals with gaps over 1.5 eV in r²SCAN, a main entry was typically 16% from the measured one and 0.6 to 1.3 times it, but three or four times off against films of AlN and GaN, and other entries were rougher."}, "notes": ["r is in Voigt's notation, with x along a, y along b and z normal to both. Symmetry gives the entries that aren't listed, and all change sign in the inverted crystal.", "Each largest value is over all polarisations of the light and directions of the field. The field's sense, which isn't given, is the one that makes r positive, and its parts' signs follow that.", "A field E changes the refractive index n by −n³rE/2.", "The electrons' and the ions' parts are given for the six largest entries only.", "Where a cation has a lone pair, as Pb, Bi and Sn can, r²SCAN can greatly overstate the polar distortion, as it did in PbTiO₃ and Sn₂P₂S₆.", "The values leave out spin–orbit coupling.", "The remaining notes are on the crystal's structure and ground state.", "The gap in r²SCAN is typically 20 to 30% too narrow, by our tests.", "With spin–orbit coupling a gap in r²SCAN is usually too narrow, so it needn't be nearer the real one than the gap without."], "caution": "The crystal's structure or ground state is in some doubt; see the notes after the results.", "values": {"largest_r_pm_per_V": 1.52, "largest_n3r_pm_per_V": 16.9, "largest_n3r_over_the_permittivity_along_the_field_pm_per_V": 0.88, "of_the_largest_r": {"light_polarised": "at θ = 74° from z and φ = 133° from x", "field": "at θ = 44° from z and φ = 0° from x", "electrons_part_pm_per_V": -0.05, "ions_part_pm_per_V": 1.56, "clamped_permittivity_along_the_field": 28.0, "vibrations_that_give_most": [{"frequency_cm-1": 59, "part_pm_per_V": 1.73, "kinetic_energy": "82% on Pb and 14% on O"}, {"frequency_cm-1": 122, "part_pm_per_V": -0.95, "kinetic_energy": "58% on Pb, 31% on O and 11% on Ge"}, {"frequency_cm-1": 71, "part_pm_per_V": -0.49, "kinetic_energy": "91% on Pb"}]}, "of_the_largest_n3r_over_the_permittivity": {"light_polarised": "at θ = 22° from z and φ = 0° from x", "field": "along b", "refractive_index": 2.245, "r_pm_per_V": 0.96, "electrons_part_pm_per_V": 0.18, "ions_part_pm_per_V": 0.79, "clamped_permittivity_along_the_field": 12.4, "vibrations_that_give_most": [{"frequency_cm-1": 144, "part_pm_per_V": 0.87, "kinetic_energy": "49% on Pb, 30% on O and 21% on Ge"}, {"frequency_cm-1": 116, "part_pm_per_V": -0.68, "kinetic_energy": "58% on Pb and 36% on O"}]}, "r_pm_per_V": {"r61": 1.07, "r63": 0.9, "r32": -0.8, "r43": -0.66, "r22": -0.47, "r52": -0.46, "r12": 0.31, "r41": -0.18}, "electrons_parts_pm_per_V": {"r61": -0.01, "r63": -0.16, "r32": -0.07, "r43": -0.07, "r22": 0.42, "r52": -0.17}, "ions_parts_pm_per_V": {"r61": 1.08, "r63": 1.07, "r32": -0.74, "r43": -0.59, "r22": -0.88, "r52": -0.29}, "refractive_indices_for_light_polarised": {"at θ = 34° from z and φ = 180° from x": 2.177, "along b": 2.257, "at θ = 56° from z and φ = 0° from x": 2.279}}, "structure": {"cell": {"a": 5.314, "b": 10.552, "c": 5.543, "beta": 93.17}, "sites": [["Pb", "2a", 0.0058, 0, 0.019], ["Pb", "2a", 0.0146, 0.7332, 0.4953], ["Pb", "2a", 0.476, 0.2487, 0.0526], ["Ge", "2a", 0.4758, 0.0082, 0.5536], ["O", "2a", 0.1248, 0.6936, 0.8933], ["O", "2a", 0.2, 0.5434, 0.4029], ["O", "2a", 0.3332, 0.0691, 0.8109], ["O", "2a", 0.3296, 0.0904, 0.3058], ["O", "2a", 0.4265, 0.8446, 0.5323]], "relaxed_in": "r²SCAN", "starting_structure": "a measured one from the Crystallography Open Database"}, "ground_state": {"method": "r²SCAN", "program": "dft", "energy_above_hull_meV_per_atom": 0, "magnetic_order": "none"}, "notes_on_the_results": {"notes": ["The electrons' response keeps r²SCAN's own gap, which is about 2.8 eV on its k-mesh, though a mesh can miss the band edges. The cell is clamped, as above its acoustic resonances, so the part that a piezoelectric strain adds is left out.", "An assumed error of 0.06 eV/Å² in the force constants could change the largest r by about 0.18 pm/V.", "The product n³r is largest for about the same light and field as r.", "An assumed error of 0.06 eV/Å² in the force constants could change the r in the largest n³r over the permittivity by about 0.12 pm/V.", "The remaining notes are on the crystal's structure and ground state.", "Learned potentials relaxed some other structures of this formula and put them higher, and DFT didn't calculate them, so one may still be lower."]}, "run_times": {"this_property": ["r²SCAN DFPT Raman tensors and χ⁽²⁾ with their ground state (18 atoms, 60 k-points, further k-points of its own for the field's response): 3.3 min on 16 vCPUs (AMD EPYC).", "r²SCAN DFPT Γ-point phonons, permittivity and Born charges with their ground state (18 atoms, 48 k-points, further k-points of its own for the field's response): 83 s on 16 vCPUs (AMD EPYC).", "Together these used 75 vCPU-minutes."]}}